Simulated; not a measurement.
{"formula": "Mg5Pt10Si16", "space_group": "F-43m", "property": "plasma frequency and Fermi velocity", "method": {"name": "r²SCAN", "program": "The DFT code and BoltzTraP2 26.3.1", "known_error": "In our tests on 28 metals, its plasma frequencies missed the measured ones by 13% in the median and were mostly too high, most of all in the magnets Fe and FeSn, at 1.7 and 2.6 times the measured."}, "notes": ["BoltzTraP2 interpolated the bands from 120 irreducible k-points. The sums over the Fermi surface are at 300 K, without spin–orbit coupling. The plasma frequency is Drude's, unscreened. All electrons are taken to have one mean free path λ, which isn't calculated. Correlations that make electrons heavier are left out."], "values": {"plasma_frequency_eV": 1.63, "rms_fermi_velocity_1e5_m_per_s": 2.9, "resistivity_times_mean_free_path_1e-16_ohm_m2": 60.1}, "structure": {"cell": {"a": 12.607}, "sites": [["Mg", "4a", 0, 0, 0], ["Mg", "16e", 0.3437, 0.3437, 0.3437], ["Pt", "16e", 0.1264, 0.1264, 0.1264], ["Pt", "24f", 0.268, 0, 0], ["Si", "16e", 0.5721, 0.5721, 0.5721], ["Si", "48h", 0.1834, 0.1834, 0.9559]], "relaxed_in": "r²SCAN", "starting_structure": "a measured one from the Crystallography Open Database"}, "ground_state": {"method": "r²SCAN", "program": "dft", "energy_above_hull_meV_per_atom": 0, "magnetic_order": "none"}, "run_times": {"this_property": ["r²SCAN single point with band energies, 7 runs (31 atoms, 5×5×5 k-mesh): from 19 s (bands at 16 k-points) to 2.1 min (bands at 320 k-points) on 16 vCPUs (AMD EPYC), summing to 8.1 min.", "BoltzTraP2, band interpolation and Boltzmann transport, 4 runs (31 atoms, 5 bands): from 2 s (16 irreducible k-points) to 3 s (56 irreducible k-points) on 4 vCPUs (Intel Xeon), summing to 9 s.", "Together these used 2.2 vCPU-hours."]}}